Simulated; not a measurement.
{"formula": "YAgW2O8", "space_group": "C2/m", "property": "surface energy and band edges", "of": {"face": "(1 1 -1)", "termination": "Ag, with half a plane of O at 0.71 Å, half a plane of O at 1.22 Å and O at 2.25 Å beneath it as cut"}, "method": {"name": "r²SCAN on a slab, with HSE06 for the band edges that are marked so", "program": "dft", "known_error": "In our tests on ten faces, ionisation energies were on average 0.4 eV off in HSE06 and 0.8 in r²SCAN, and up to 1.1 and 1.7 too low (MgO), and seven faces' affinities 0.3 and 0.4 eV off on average, and up to 0.9 and 1.2; the surface energy is untested."}, "notes": ["The band edges are the crystal's own, and leave out the face's states in the gap.", "The cut isn't flat, but goes round some atoms.", "The slab is bare and stoichiometric. A learned potential (PET-OMat) chose its cut and starting positions, from which r²SCAN relaxed it, with its middle held. A reconstruction may have been missed.", "The values leave out spin–orbit coupling.", "The remaining notes are on the crystal's structure and ground state.", "r²SCAN puts Cu's and Ag's filled d levels too high, so such a compound's gap is typically 0.8 to 1.5 eV too narrow, and can close."], "caution": "The crystal's structure or ground state is in some doubt; see the notes after the results.", "values": {"surface_energy_J_per_m2": 0.77, "ionisation_energy_eV": 6.2, "electron_affinity_eV": 2.87, "ionisation_energy_hse06_eV": 7.02, "electron_affinity_hse06_eV": 2.5, "gap_at_face_eV": 3.22, "empty_surface_states_below_conduction_bottom_eV": 0.11, "tensile_surface_stress_averaged_over_directions_N_per_m": 1.0, "outer_atoms_move_out_from_slab_middle_A": {"Ag": -0.41}}, "structure": {"cell": {"a": 9.884, "b": 10.733, "c": 7.217, "beta": 127.24}, "sites": [["Ag", "4i", 0.1841, 0, 0.5166], ["Y", "4g", 0, 0.1941, 0], ["W", "4h", 0, 0.3334, 0.5], ["W", "4i", 0.2933, 0, 0.0301], ["O", "4i", 0.0596, 0, 0.8672], ["O", "4i", 0.4782, 0, 0.662], ["O", "8j", 0.0485, 0.2337, 0.3524], ["O", "8j", 0.1713, 0.3705, 0.0891], ["O", "8j", 0.2254, 0.3754, 0.7538]], "relaxed_in": "r²SCAN", "starting_structure": "a calculated one from the Materials Cloud three-dimensional crystals database, as copied in the data set Massive Atomic Diversity", "slab": {"atoms": 72, "thickness_A": 17.8, "surface_cell": {"a": 7.3, "b": 7.88, "gamma": 116.8}}}, "ground_state": {"method": "r²SCAN", "program": "dft", "energy_above_hull_meV_per_atom": 0, "magnetic_order": "none"}, "notes_on_the_results": {"notes": ["The cut breaks 7.8 Ag–O (2.32 to 2.42 Å) and 7.8 Y–O (2.32 to 2.36 Å) bonds per nm², besides 11.7 Ag–O (2.75 to 2.92 Å) contacts, for the two new faces together.", "Another cut of this face gives 0.69 J/m².", "The remaining notes are on the crystal's structure and ground state.", "Learned potentials relaxed some other structures of this formula and put them higher, and DFT didn't calculate them, so one may still be lower."]}, "run_times": {"this_property": ["The learned potential PET-OMat, first guess at the structure, which DFT may not use (24 atoms): 15 s on 4 vCPUs (AMD EPYC).", "The learned potential PET-OMat, screening and relaxations of candidate slabs, 4 runs: from 2.5 min (at most 128 atoms, 1 face) to 23 min (at most 128 atoms, 14 faces) on 16 vCPUs (AMD EPYC), summing to 33 min.", "r²SCAN relaxation in a fixed cell, 8 runs (9 k-points, cell with vacuum): from 22 s (48 atoms, 8 steps) to 76 s (72 atoms, 9 steps) on 16 vCPUs, summing to 5.0 min.", "r²SCAN single point, 10 runs (cell with vacuum): from 6 s (48 atoms, 4 k-points) to 47 s (72 atoms, 9 k-points) on 16 vCPUs, summing to 3.4 min.", "r²SCAN single point, 5 runs: from 15 s (24 atoms, 36 k-points) to 40 s (48 atoms, 4 k-points, cell with vacuum) on 4 vCPUs (Intel Xeon), summing to 2.3 min.", "r²SCAN single point with band energies, 4 runs (72 atoms, 9 k-points, bands at 20 k-points, cell with vacuum): 30 to 95 s each on 16 vCPUs, summing to 3.9 min.", "r²SCAN single point with band energies (24 atoms, 3×3×3 k-mesh, bands at 1 k-point): 15 s on 4 vCPUs (Intel Xeon).", "HSE06 single point with band energies (24 atoms, 3×3×3 k-mesh, bands at 7 k-points): 39 s on 16 vCPUs (AMD EPYC).", "HSE06 single point, 4 runs (48 atoms, 4 k-points, cell with vacuum): 70 s to 1.8 min each on 16 vCPUs (Intel Xeon), summing to 5.4 min.", "Together these used 14 vCPU-hours.", "These runs were for 4 cuts of its faces together."]}}